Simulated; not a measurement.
{"formula": "ScCu2Ga", "space_group": "P6_3/mmc", "property": "Bader charges", "method": {"name": "r²SCAN, with Bader's analysis of the density", "program": "our DFT code", "known_error": "In our tests on over 100 crystals, our DFT code's and VASP's mean charges of an element differed by 0.01 e in the median, and by about 0.3 e at most, in perchlorates, where our DFT code's match a calculation with all the electrons."}, "notes": ["A Bader charge is not an oxidation state: in a salt it's usually smaller, and in an alloy it also counts how the atoms share the space.", "Our own script averages the atoms' charges, and gives any maximum of the density on a bond between two like atoms of a non-metal or metalloid to those atoms.", "Electrons between the atoms, as in an electride, count as an atom's unless the density has a maximum there."], "structure": {"cell": {"a": 4.169, "c": 8.024}, "sites": [["Sc", "2c", "1/3", "2/3", 0.25], ["Cu", "4f", "1/3", "2/3", 0.5866], ["Ga", "2a", 0, 0, 0]], "relaxed_in": "r²SCAN", "starting_structure": "a calculated one from the Alexandria database"}, "values": {"mean_charges_e": {"Sc": 1.59, "Cu": -0.7, "Ga": -0.19}, "mean_basin_volumes_Å3": {"Sc": 11.0, "Cu": 16.1, "Ga": 17.3}}, "ground_state": {"method": "r²SCAN", "program": "our DFT code", "energy_above_hull_meV_per_atom": 18, "magnetic_order": "none"}, "run_times": {"this_property": ["Our DFT code, r²SCAN single point with Bader charges (8 atoms, 864 k-points): 29 s on 4 vCPUs (AMD EPYC)."]}}